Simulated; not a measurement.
{"formula": "NaCr5Se8", "space_group": "C2/m", "property": "effective masses", "method": {"name": "r²SCAN without spin–orbit coupling or phonons, as the bare bands' conductivity masses, averaged over each edge's carriers at 300 K", "program": "The DFT code and BoltzTraP2 26.3.1", "known_error": "We have no test on magnets, whose masses depend strongly on the functional."}, "notes": ["A carrier's mass is the harmonic mean over directions.", "The distance to the next band is the least at one k-point, among the states within 0.1 eV of the edge.", "A density-of-states mass is that of one band with both spins which would hold as many carriers.", "The moments are held in their order, which a real crystal may have lost at 300 K. Another order, even of nearly the same energy, can halve or double a heavy mass.", "Coordinates of k are in the reciprocal axes of the conventional cell.", "The remaining notes are on the crystal's structure and ground state.", "r²SCAN can choose the wrong magnetic order, or give one to a crystal that really has none."], "caution": "Some of these results are doubtful; see the notes after them.", "values": {"electron_mass_mₑ": 1.6, "electron_masses_by_direction_mₑ": {"along b": 1.2, "at 29° from [101]": 1.6, "at 12° from [10−1]": 2.6}, "electron_density_of_states_mass_mₑ": 2.6, "effective_density_of_conduction_states_at_300_K_per_cm3": 1.1e+20, "conduction_bottom_at": "near k = (0.01, 0.22, −0.47)", "distance_to_the_next_conduction_band_of_its_spin_eV": 0.0, "distance_to_the_conduction_bottom_of_the_other_spin_eV": 0.57, "hole_mass_mₑ": 1.0, "hole_masses_by_direction_mₑ": {"at 15° from [10−1]": 0.44, "along b": 1.8, "at 26° from [101]": 7.6}, "hole_density_of_states_mass_mₑ": 1.9, "effective_density_of_valence_states_at_300_K_per_cm3": 6.4e+19, "valence_top_at": "near k = (0.56, 0.02, 0.22)", "distance_to_the_next_valence_band_of_its_spin_eV": 0.07, "distance_to_the_valence_top_of_the_other_spin_eV": 0.33}, "structure": {"cell": {"a": 19.059, "b": 3.664, "c": 8.987, "beta": 106.44}, "sites": [["Na", "2a", 0, 0, 0], ["Cr", "2d", 0, 0.5, 0.5], ["Cr", "4i", 0.1561, 0, 0.4664], ["Cr", "4i", 0.2044, 0, 0.8338], ["Se", "4i", 0.0774, 0, 0.6475], ["Se", "4i", 0.2629, 0, 0.3469], ["Se", "4i", 0.3303, 0, 0.0119], ["Se", "4i", 0.4211, 0, 0.6892]], "relaxed_in": "r²SCAN", "starting_structure": "a calculated one from the Materials Project"}, "ground_state": {"method": "r²SCAN", "program": "dft", "energy_above_hull_meV_per_atom": 15, "magnetic_order": "ferromagnetic"}, "notes_on_the_results": {"notes": ["HSE06 puts the valence top at Γ, so the holes' masses may differ from these.", "The real crystal may be a metal, without these band edges.", "The remaining notes are on the crystal's structure and ground state.", "Without a U, the gap in r²SCAN of a compound with moments on an open d shell can be several times too narrow."]}, "run_times": {"this_property": ["r²SCAN single point with band energies, 7 runs (14 atoms, 150 k-points, spin-polarised): from 19 s (bands at 2 k-points) to 66 s (bands at 256 k-points) on 16 vCPUs (AMD EPYC), summing to 5.3 min.", "BoltzTraP2, band interpolation and Boltzmann transport (14 atoms, 9 bands, 712 irreducible k-points): 31 s on 4 vCPUs (AMD EPYC).", "Together these used 88 vCPU-minutes."]}}